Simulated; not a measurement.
{"series": "Exchange of hydroxide, oxide or water for Cl⁻, and a proton, to give Nb(V) with n × chloride, at a net charge of −1", "what_changes": "the number of ligands, n", "about": "These values are gathered from the members' own records, and the series may have further members that aren't given here. A pair of members is compared in the methods that have both. The methods disagree on it if two put it in opposite orders, each by more than any stated margin, and it's otherwise too close to tell if one is within that margin. Signs are counted likewise. A percentage is null where the mean size is within the margin. Agreement between methods doesn't show that they're right.", "quantities": [{"quantity": "log₁₀ K of exchange, with 12 outer waters", "methods_and_checks": ["Single points in def2-TZVPD and SMD water, with any CCSD(T) in a local approximation (DLPNO) and near its basis limit, on B3LYP-D4's structures and vibrations of the lowest forms that a learned potential proposed, at 25 °C. Any CCSD(T) has ωB97M-V's outer waters. All methods share their arrangements, which scatter by about 6 kJ/mol a solute, so small differences between members may be chance. We found too few measured constants of this sort to check it. As a rough guide, this is the check of our binding constants. Against 553 binding constants that were measured, or follow from measured constants, ωB97M-V's values with 12 outer waters were 2.5 powers of ten off on average (50% of their mean size), with a mean error of +1.8.", "The local approximation can err more for a metal's oxo ions than for other species. On seven such reactions it was within 0.04 eV of canonical CCSD(T) for four, and off by 1.0, 2.2 and 2.3 powers of ten for the rest, the last being for HMnO₄'s pKa with no outer waters, which it puts at −2.0 against the canonical −4.3 (about 50% off)."], "members": [{"member": "n = 1", "note": "[NbO(OH)₄(H₂O)]⁻ + Cl⁻ + H⁺ ⇌ [NbOCl(OH)₃(H₂O)]⁻ + H₂O.", "ωB97M-V": 3.5, "PBE0-D3(BJ)": 3.0, "r²SCAN-D4": 1.8, "CCSD(T)": 5.2}, {"member": "n = 2", "note": "[NbOCl(OH)₃(H₂O)]⁻ + Cl⁻ + H⁺ ⇌ [NbOCl₂(OH)₂(H₂O)]⁻ + H₂O.", "ωB97M-V": -1.8, "PBE0-D3(BJ)": -3.0, "r²SCAN-D4": -4.4, "CCSD(T)": 0.9}], "agreement": {"margin": 0.5, "all methods": {"on_each_member's_sign": {"agree": 1, "disagree": 1}, "on_each_pair's_order": {"agree": 1, "disagree": 0}}, "PBE0-D3(BJ) against ωB97M-V": {"on_each_member's_sign": {"agree": 2, "disagree": 0}, "on_each_pair's_order": {"agree": 1, "disagree": 0}, "mean_difference": -0.85, "mean_absolute_difference_as_percent_of_the_mean_size": 32.1, "mean_absolute_difference_in_changes_between_members_as_percent_of_their_mean_size": 13.2}, "r²SCAN-D4 against ωB97M-V": {"on_each_member's_sign": {"agree": 2, "disagree": 0}, "on_each_pair's_order": {"agree": 1, "disagree": 0}, "mean_difference": -2.15, "mean_absolute_difference_as_percent_of_the_mean_size": 81.1, "mean_absolute_difference_in_changes_between_members_as_percent_of_their_mean_size": 17.0}, "CCSD(T) against ωB97M-V": {"on_each_member's_sign": {"agree": 1, "disagree": 1}, "on_each_pair's_order": {"agree": 1, "disagree": 0}, "mean_difference": 2.2, "mean_absolute_difference_as_percent_of_the_mean_size": 83.0, "mean_absolute_difference_in_changes_between_members_as_percent_of_their_mean_size": 18.9}}}, {"quantity": "log₁₀ K of exchange, with no outer waters", "methods_and_checks": ["Single points in def2-TZVPD and SMD water, with any CCSD(T) in a local approximation (DLPNO) and near its basis limit, on B3LYP-D4's structures and vibrations of the lowest forms that a learned potential proposed, at 25 °C. Each species' form was chosen by ωB97M-V, allowing for outer waters, and so needn't be its lowest without them, or in another method. We found too few measured constants of this sort to check it. As a rough guide, this is the check of our binding constants. Against 553 binding constants that were measured, or follow from measured constants, ωB97M-V's values with no outer waters were 9.3 powers of ten off on average (185% of their mean size), with a mean error of +9.3.", "The local approximation can err more for a metal's oxo ions than for other species. On seven such reactions it was within 0.04 eV of canonical CCSD(T) for four, and off by 1.0, 2.2 and 2.3 powers of ten for the rest, the last being for HMnO₄'s pKa with no outer waters, which it puts at −2.0 against the canonical −4.3 (about 50% off)."], "members": [{"member": "n = 1", "note": "[NbO(OH)₄(H₂O)]⁻ + Cl⁻ + H⁺ ⇌ [NbOCl(OH)₃(H₂O)]⁻ + H₂O.", "ωB97M-V": 10.1, "PBE0-D3(BJ)": 13.3, "r²SCAN-D4": 11.9, "LC-ωPBE-D3(BJ)": 13.2, "CCSD(T)": 13.3}, {"member": "n = 2", "note": "[NbOCl(OH)₃(H₂O)]⁻ + Cl⁻ + H⁺ ⇌ [NbOCl₂(OH)₂(H₂O)]⁻ + H₂O.", "ωB97M-V": 6.3, "PBE0-D3(BJ)": 10.0, "r²SCAN-D4": 8.6, "LC-ωPBE-D3(BJ)": 9.7, "CCSD(T)": 10.6}], "agreement": {"margin": 0.5, "all methods": {"on_each_member's_sign": {"agree": 2, "disagree": 0}, "on_each_pair's_order": {"agree": 1, "disagree": 0}}, "PBE0-D3(BJ) against ωB97M-V": {"on_each_member's_sign": {"agree": 2, "disagree": 0}, "on_each_pair's_order": {"agree": 1, "disagree": 0}, "mean_difference": 3.45, "mean_absolute_difference_as_percent_of_the_mean_size": 42.1, "mean_absolute_difference_in_changes_between_members_as_percent_of_their_mean_size": 13.2}, "r²SCAN-D4 against ωB97M-V": {"on_each_member's_sign": {"agree": 2, "disagree": 0}, "on_each_pair's_order": {"agree": 1, "disagree": 0}, "mean_difference": 2.05, "mean_absolute_difference_as_percent_of_the_mean_size": 25.0, "mean_absolute_difference_in_changes_between_members_as_percent_of_their_mean_size": 13.2}, "LC-ωPBE-D3(BJ) against ωB97M-V": {"on_each_member's_sign": {"agree": 2, "disagree": 0}, "on_each_pair's_order": {"agree": 1, "disagree": 0}, "mean_difference": 3.25, "mean_absolute_difference_as_percent_of_the_mean_size": 39.6, "mean_absolute_difference_in_changes_between_members_as_percent_of_their_mean_size": 7.9}, "CCSD(T) against ωB97M-V": {"on_each_member's_sign": {"agree": 2, "disagree": 0}, "on_each_pair's_order": {"agree": 1, "disagree": 0}, "mean_difference": 3.75, "mean_absolute_difference_as_percent_of_the_mean_size": 45.7, "mean_absolute_difference_in_changes_between_members_as_percent_of_their_mean_size": 28.9}}}, {"quantity": "the product's shortest bond from the centre to that ligand, in Å", "methods_and_checks": ["B3LYP-D4 in C-PCM water, with no outer waters. Each species' form was chosen by ωB97M-V, allowing for outer waters, and so needn't be its lowest without them, or in another method."], "members": [{"member": "n = 1", "note": "In [NbOCl(OH)₃(H₂O)]⁻.", "B3LYP-D4": 2.799}, {"member": "n = 2", "note": "In [NbOCl₂(OH)₂(H₂O)]⁻.", "B3LYP-D4": 2.488}]}]}